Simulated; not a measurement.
{"formula": "CsH3", "space_group": "Cmcm", "property": "refractive index and optical absorption", "method": {"name": "r²SCAN by independent particles, moved to HSE06's gap, without excitons, local fields, phonons or spin–orbit coupling", "program": "dft", "known_error": "In our tests on 54 crystals with direct gaps over 1.2 eV, it missed the refractive index measured below the gap by 3% on average, while Abbe numbers were about a quarter too high, and absorption near the edge was often only half the measured."}, "notes": ["The onsets share the error of HSE06's gap. In our tests on 150 semiconductors to which it gave 1 to 4 eV, HSE06 missed the measured gap by 0.3 eV on average, and was up to about 1 eV too narrow in ionic ones.", "Coordinates of k are in the reciprocal axes of the conventional cell.", "The remaining notes are on the crystal's structure and ground state.", "The gap in r²SCAN is typically 20 to 30% too narrow, by our tests."], "values": {"refractive_index_at_long_wavelengths": 1.63, "electronic_permittivity": 2.66, "refractive_index_at_589_nm": 1.68, "refractive_index_at_589_nm_by_polarisation": {"along a": 1.76, "along b": 1.66, "along c": 1.63}, "birefringence_at_long_wavelengths": 0.106, "birefringence_at_589_nm": 0.129, "abbe_number": 16, "onset_of_direct_absorption_at_1_per_μm_eV": 3.92, "onset_above_band_gap_eV": 0.02, "onset_of_direct_absorption_at_10_per_μm_eV": 4.14, "direct_absorption_at_589_nm_per_μm": 0, "efficiency_of_an_ideal_solar_cell_0.5_μm_thick_by_direct_absorption_percent": 0.1}, "structure": {"cell": {"a": 5.11, "b": 10.431, "c": 6.196}, "sites": [["Cs", "4c", 0, 0.1525, 0.25], ["H", "4c", 0, 0.8347, 0.25], ["H", "8g", 0.0739, 0.4411, 0.25]], "relaxed_in": "r²SCAN", "starting_structure": "a calculated one from the Alexandria database"}, "ground_state": {"method": "r²SCAN", "program": "dft", "energy_above_hull_meV_per_atom": 19, "magnetic_order": "none"}, "notes_on_the_results": {"notes": ["Every transition is moved up by 0.54 eV, which makes the least direct gap 3.92 eV, as in HSE06. The band gap in HSE06 is 3.90 eV, and without phonons nothing is absorbed between the two.", "The transition across r²SCAN's least direct gap, at a point near k = (0.17, 0.98, 0.49), is allowed: its Kane energy 2|p|²/m is 1.46 eV, as a mean over polarisations (1.6 along a, 1.2 along b and 1.5 along c). Several states lie at each end, and the Kane energy is summed over those at one end.", "Up to 11 eV, the mean ε₂, smoothed by 0.1 eV, has peaks of 2.4 at 5.4 eV, 2.2 at 6.5 eV, 1.9 at 7.2 eV and 0.70 at 9.9 eV."]}, "run_times": {"this_property": ["HSE06 single point with band energies (8 atoms, 36 k-points, bands at 8 k-points): 4 s on 16 vCPUs (AMD EPYC).", "r²SCAN single point with independent-particle optics (8 atoms, 120 k-points, 60-point k-mesh for the optics, 45 bands, k·p interpolation between the k-points): 10 s on 4 vCPUs (AMD EPYC).", "r²SCAN single point with independent-particle optics (8 atoms, 120 k-points, 1 k-point for the optics, 16 empty bands): 3 s on 4 vCPUs (AMD EPYC).", "Together these used 1.9 vCPU-minutes."]}}